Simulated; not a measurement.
{"formula": "NdAu2In", "space_group": "Fm-3m", "property": "Bader charges", "method": {"name": "r²SCAN, with Bader's analysis of the density", "program": "our DFT code", "known_error": "In our tests on ten compounds of lanthanides with 4f in the core, our DFT code's charge on the lanthanide was 0.03 to 0.08 e higher than VASP's, and no other element's differed by more."}, "notes": ["A Bader charge is not an oxidation state: in a salt it's usually smaller, and in an alloy it also counts how the atoms share the space.", "Our own script averages the atoms' charges, and gives any maximum of the density on a bond between two like atoms of a non-metal or metalloid to those atoms.", "Electrons between the atoms, as in an electride, count as an atom's unless the density has a maximum there.", "The values leave out spin–orbit coupling.", "The remaining notes are on the crystal's structure and ground state.", "Nd is calculated as trivalent, with its 4f electrons held in the core, so their moment and levels are left out. Its PAW file is pslibrary's, regenerated with an added f projector that was set by agreement with VASP.", "The ground state's values with spin–orbit coupling are our DFT code's without it, plus the changes that VASP finds in r²SCAN, since our DFT code can't add it with our PAW files that hold 4f electrons in the core."], "values": {"mean_charges_e": {"Nd": 1.63, "Au": -1.0, "In": 0.37}, "mean_basin_volumes_Å3": {"Nd": 18.4, "Au": 25.2, "In": 20.4}}, "structure": {"cell": {"a": 7.089}, "sites": [["Nd", "4a", 0, 0, 0], ["Au", "8c", 0.25, 0.25, 0.25], ["In", "4b", 0.5, 0.5, 0.5]], "relaxed_in": "r²SCAN", "starting_structure": "a measured one from the Crystallography Open Database"}, "ground_state": {"method": "r²SCAN", "program": "our DFT code", "energy_above_hull_meV_per_atom": 2, "magnetic_order_without_4f_moments": "none"}, "run_times": {"this_property": ["Our DFT code, r²SCAN single point with Bader charges (4 atoms, 13×13×13 k-mesh): 10 s on 4 vCPUs (AMD EPYC)."]}}